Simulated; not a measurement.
{"formula": "Ge13Si18P", "space_group": "Pm", "property": "orbital make-up of the electronic states", "method": {"name": "r²SCAN, with Löwdin's projections of the states", "program": "our DFT code", "known_error": "In our tests on 61 crystals, our DFT code and VASP agreed within 0.05 eV on a centre and 1 point on a share nine times in ten, but another choice of orbitals often changes a share by 10 to 60% of itself, and typically moves a centre by 0.1 eV, or by 0.3 for an early metal's d and 0.7 for a metal's p."}, "notes": ["Our DFT code projects the states on free atoms' orbitals, made orthogonal by Löwdin's method, and our own script averages over energy, so counts and shares are approximate.", "A shell's centre is the mean energy of the middle 80% of its filled states, over all its element's atoms, and its marks are the means around their 10% and 90% points. Its count includes its share of the bonds, so a formally empty shell has one too.", "Energies are from the Fermi level, and states are counted down to −17 eV. A shell may have gaps between its marks, so its centre is a mean and needn't be a level. Weight in a distant band can pull a mark far out, and the centre too.", "Densities of states are of both spins, and are converged to about 5%, except beside narrow peaks and in dips. Those at the Fermi level are averaged over about 0.1 eV, so beside a steep edge they take in its tail.", "The rest of the states lies in shells that aren't named, such as most elements' outer s, or in no orbital, as between the atoms."], "structure": {"cell": {"a": 5.497, "b": 3.926, "c": 31.142, "beta": 90}, "sites": [["Ge", "1a", 0, 0, 0], ["Ge", "1a", -0.0009, 0, 0.2506], ["Ge", "1a", -0.0018, 0, 0.5031], ["Ge", "1a", 0.0104, 0, 0.8753], ["Ge", "1a", 0.2481, 0, 0.5683], ["Ge", "1a", 0.249, 0, 0.3157], ["Ge", "1a", 0.2599, 0, 0.0641], ["Ge", "1a", 0.2703, 0, 0.811], ["Ge", "1b", 0.5091, 0.5, 0.3146], ["Ge", "1b", 0.5096, 0.5, 0.5673], ["Ge", "1b", 0.7479, 0.5, 0.8758], ["Ge", "1b", 0.759, 0.5, 0.1265], ["Ge", "1b", 0.7591, 0.5, 0.3797], ["Si", "1a", 0.0103, 0, 0.1271], ["Si", "1a", 0.0089, 0, 0.3797], ["Si", "1a", 0.2606, 0, 0.9383], ["Si", "1a", 0.2621, 0, 0.6917], ["Si", "1a", 0.2587, 0, 0.1885], ["Si", "1a", 0.2583, 0, 0.441], ["Si", "1a", 0.9983, 0, 0.6316], ["Si", "1b", 0.5, 0.5, 0.9392], ["Si", "1b", 0.5003, 0.5, 0.189], ["Si", "1b", 0.4992, 0.5, 0.4418], ["Si", "1b", 0.5057, 0.5, 0.6922], ["Si", "1b", 0.5104, 0.5, 0.0631], ["Si", "1b", 0.5213, 0.5, 0.8103], ["Si", "1b", 0.7495, 0.5, 0.0005], ["Si", "1b", 0.7492, 0.5, 0.2504], ["Si", "1b", 0.7483, 0.5, 0.5031], ["Si", "1b", 0.7561, 0.5, 0.6308], ["Si", "1b", 0.7804, 0.5, 0.7504], ["P", "1a", 0.0031, 0, 0.7502]], "relaxed_in": "r²SCAN", "starting_structure": "a calculated one from the Open Quantum Materials Database"}, "values": {"filled_shells": {"Ge 4s": {"electrons_per_atom": 1.3, "centre_eV": -10.14, "lower_mark_eV": -12.8, "upper_mark_eV": -5.8}, "Ge 4p": {"electrons_per_atom": 2.8, "centre_eV": -4.52, "lower_mark_eV": -9.7, "upper_mark_eV": -2.1}, "Si 3p": {"electrons_per_atom": 2.7, "centre_eV": -4.78, "lower_mark_eV": -9.9, "upper_mark_eV": -2.3}, "P 3p": {"electrons_per_atom": 3.5, "centre_eV": -5.82, "lower_mark_eV": -9.9, "upper_mark_eV": -3.0}}, "states_at_the_fermi_level_per_eV_per_atom": 0.092, "mean_states_per_eV_per_atom_in_ranges_from_the_fermi_level": {"−1.5 to 0 eV": 0.055, "−0.3 to 0 eV": 0.061, "0 to 0.3 eV": 0.17, "0 to 1.5 eV": 0.41}, "shares_at_the_fermi_level_percent": {"Si 3p": 37, "Ge 4p": 18, "Ge 4s": 11, "P 3p": 5, "the rest": 30}, "states_at_the_fermi_level_per_eV_per_atom_of_its_element": {"Ge 4s": 0.024, "Ge 4p": 0.04, "Si 3p": 0.06, "P 3p": 0.16}}, "ground_state": {"method": "r²SCAN", "program": "our DFT code", "energy_above_hull_meV_per_atom": 34, "magnetic_order": "none"}, "notes_on_the_results": {"notes": ["Within 1.5 eV of the Fermi level the density of states, per eV and atom and averaged over about 0.1 eV, is highest (0.70) at the upper end of that range. Within 1.5 eV of the Fermi level it is lowest (0.018) at −0.85 eV."]}, "run_times": {"this_property": ["Our DFT code, r²SCAN single point with density of states (32 atoms, 189 k-points, 612-point k-mesh for the density of states): 4.7 min on 16 vCPUs (AMD EPYC)."]}}